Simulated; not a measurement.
{"formula": "Mo3Si", "space_group": "Pm-3n", "property": "the elastic constants, and the bulk, shear and Young's moduli", "method": {"name": "small strains, starting from the crystal as relaxed in r²SCAN", "program": "our DFT code", "run_in": "r²SCAN", "as_run": ["Our DFT code strained the relaxed crystal, in r²SCAN."], "in_general": "The cell is strained slightly along each independent direction, its atoms are relaxed, and the elastic constants are read from the stresses, in the ground state's own method and magnetic order. The moduli are Hill's means for a dense polycrystal at 0 K. They say how a perfect crystal gives at first, and nothing of when it yields or breaks. Our DFT code, VASP or ABINIT gives the forces and stresses, and our own scripts fit the constants to them. Outside our DFT code they also relax the atoms, and they correct VASP's stress for its cutoff."}, "notes": ["Our DFT code strained the relaxed crystal, in r²SCAN."], "values": {"bulk_modulus_in_GPa": 265, "shear_modulus_in_GPa": 140, "Young's_modulus_in_GPa": 357}, "structure": {"cell": {"a": 4.885}, "sites": [["Mo", "6c", 0.25, 0, 0.5], ["Si", "2a", 0, 0, 0]], "relaxed_in": "r²SCAN", "starting_structure": "a measured one from the Crystallography Open Database"}, "notes_on_the_results": {"notes": ["Elastic constants in GPa (atoms relaxed under strains of about 2%): C₁₁ = 498, C₁₂ = 149, C₄₄ = 121.", "A polycrystal, by Hill's mean: bulk modulus 265 GPa, shear modulus 140 GPa, Young's modulus 357 GPa, Poisson's ratio 0.28."]}, "run_times": {"this_calculation": ["Our DFT code, r²SCAN relaxation in a fixed cell for the elastic constants (8 atoms, 14×14×14 k-mesh, 4 steps): 2.1 min on 4 vCPUs (AMD EPYC 9R45).", "Our DFT code, r²SCAN relaxation in a fixed cell for the elastic constants (8 atoms, 14×14×14 k-mesh, 4 steps): 16 s on one H100 GPU.", "Together these used 8.5 vCPU-minutes and 16 s of an H100."]}}